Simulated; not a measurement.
{"formula": "Ca2PdPt2", "space_group": "Immm", "property": "electric field gradients and quadrupole couplings", "method": {"name": "r²SCAN", "program": "our DFT code", "known_error": "These runs use's own PAW data, which differ from the ground state's."}, "notes": ["The gradients are for atoms at rest. Vzz is the tensor's principal value of largest size. A coupling is the size of eQVzz/h, for the isotope's tabulated quadrupole moment Q (Stone, IAEA, INDC(NDS)-0833, 2021).", "Spin–orbit coupling is left out, which can move the gradients at and beside Pt. In our tests it moved some heavy elements' by next to nothing, and Bi's in Bi₂Se₃ by over half.", "We haven't compared a gradient at Pt with measurement, so the known error doesn't cover it."], "caution": "Some of these results are doubtful; see the notes after them.", "values": {"sites": {"Ca": {"Vzz_1e21_V_per_m2": -2.42, "asymmetry": 0.44, "isotope": "43Ca", "quadrupole_coupling_size_MHz": 2.39, "highest_NQR_line_MHz": 0.501}, "Pd": {"Vzz_1e21_V_per_m2": 5.57, "asymmetry": 0.83, "isotope": "105Pd", "quadrupole_coupling_size_MHz": 88.9, "highest_NQR_line_MHz": 24.2}, "Pt": {"Vzz_1e21_V_per_m2": 28.1, "asymmetry": 0.78, "Vzz_axis": "along c"}}}, "structure": {"cell": {"a": 4.529, "b": 5.43, "c": 8.485}, "sites": [["Ca", "4i", 0, 0, 0.3029], ["Pd", "2b", 0, 0.5, 0.5], ["Pt", "4g", 0, 0.2588, 0]], "relaxed_in": "r²SCAN", "starting_structure": "a calculated one from the Alexandria database"}, "ground_state": {"method": "r²SCAN", "program": "our DFT code", "energy_above_hull_meV_per_atom": 3, "magnetic_order": "none"}, "notes_on_the_results": {"notes": ["By Löwdin's projections in our DFT code, Pt's d orbitals hold 9.13 electrons, and dxy + dx²−y² − (dxz + dyz)/2 − dz² is −0.17, with z along the axis of Vzz. These counts move charge from anions to cations, so they compare only between sites with like neighbours, and to about 0.03 electron. A positive imbalance makes Vzz more positive, but uneven p orbitals, which aren't counted, often outweigh it.", "The gradient at Pd and Pt is what is left of large parts that cancel. In our repeats of gradients over 0.3 × 10²¹ V/m² that passed our other checks, our DFT code's and VASP's sizes differed by over a quarter at 3 of 36 sites of Pd.", "At Ca and Pd, a coarser mesh of k-points may change the gradient by up to a quarter, or by 0.04 × 10²¹ V/m² where it is small.", "Where the asymmetry is near 1, Vzz's sign and axis say little."]}, "run_times": {"this_property": ["Our DFT code, r²SCAN single point with electric field gradients (5 atoms, 3,888 k-points): 61 s on 4 vCPUs (Intel Xeon).", "Our DFT code, r²SCAN single point with electric field gradients on a coarser k-mesh as a check (5 atoms, 1,944 k-points): 18 s on 4 vCPUs (Intel Xeon).", "Our DFT code, r²SCAN single point (5 atoms, 864 k-points): 18 s on 4 vCPUs (AMD EPYC).", "Together these used 6.5 vCPU-minutes."]}}